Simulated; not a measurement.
{"property": "hyperfine couplings of a paramagnetic defect, as ESR and ENDOR would see them", "host": "wurtzite AlN", "formula": "AlN", "defect": "C on a site of N next to C on a site of N", "symbol": "C_N–C_N", "charge": 3, "spin_S": "1/2", "method": "Every coupling is calculated by DFT, and not measured, in the plane-wave PAW program VASP 6.6.1 (a patched build), with the tensors as in Szász, Hornos, Marsman and Gali (Phys. Rev. B 88, 075202). Each is under its method's name: the screened hybrid HSE06; DD-PBE0, an unscreened hybrid with a share of 1/ε∞ = 0.236 of exact exchange (with ε∞ from r²SCAN in our DFT code); the meta-GGA r²SCAN; or the GGA PBEsol. With less exact exchange a trapped carrier tends to spread further. The cell has 160 sites, on r²SCAN's lattice from our DFT code, with the Γ point alone, a cutoff of 400 eV and the PAW files Al_GW, C and N. The starting structure and the spin came from an earlier search over sites, shapes and spins, in r²SCAN and HSE06 in our DFT code. HSE06 relaxed it at that spin, aiming at forces under 0.05 eV/Å. Each method was then made self-consistent at that one structure and spin, from HSE06's orbitals. To show the one k-point's error, which is probably smaller in the hybrids, PBEsol was also run on a 2×2×2 Monkhorst–Pack mesh. The contact term includes VASP's perturbative term for the core's polarisation at C and N, which VASP finds with a GGA's potential in every method. It leaves out the frozen core's polarisation at Al. The calculation is scalar-relativistic, with no spin–orbit coupling, and so has no g shift and no orbital term. It has no vibrations either. Nuclear spins, moments and abundances are from EasySpin's table, after Stone (IAEA INDC(NDS)-0658 and 0650).", "lab_check": "For nuclei other than transition-metal guests' own, the method passed its check against 73 measured couplings of 45 centres: HSE06's median error in a coupling's size was 7%, with 65 within 30%. DD-PBE0's was 7%, r²SCAN's 10% and PBEsol's 19%. HSE06's median error in 16 measured quadrupole couplings' sizes was 8%, and 58 of 71 centres had the point group of their source's model. Signs weren't checked, and many of the measured values were read from abstracts or from others' tables. Another 8 measured centres have no finished calculation.", "known_error": "In tests in HSE06 on a few centres, the largest coupling of the atom with the most spin changed by up to 7% in a cell twice as large (5 centres, in SiC, AlN, Si₃N₄ and HfO₂), by up to 3% with a higher cutoff and finer grids (9 centres), and by under 1% when relaxed further (10). In the first two of those tests, weaker couplings changed by up to 11% and 6%. All of those were at the Γ point. For five more centres in smaller cells of InGaZnO₄, In₂O₃ and ZnO, three of them at a mean-value point, the higher cutoff and finer grids changed none by over 4%. In narrower gaps the spin reaches further, and the errors are larger: for Se⁺ in Si, in PBEsol, 512 sites on a mesh changed the nearest Si's coupling by about 20%, and a weaker one by over a factor of two. Each PAW file was tested on a few small radicals or free ions, against all-electron X2C in PySCF in the same functional, with the coupling's operator by our own code. Each isotope below has VASP's error in a for the worst test with s-like spin, and for the worst with pure p or d spin, whose a comes from polarisation alone, where there was such a test. Those errors are percentages of the all-electron HSE06 value, and a positive one lies on the side away from zero. With p or d spin, much of r²SCAN's and PBEsol's difference from HSE06 in a is this error in the core's treatment, so b and the atoms' spins compare the functionals more fairly. The field gradients weren't tested in that way. Quadrupole couplings of B, Zn, Ga, Ge and In may be somewhat off. Searching 61 defects again, with three times the random moves, found a lower state at 7 of their 183 stable charges (4%).", "definitions": "Couplings are for H = S·A·I, with the state's whole spin S, and include the sign of the isotope's magnetic moment. The isotropic part a is the contact term. The axial part b is half of the dipolar principal value of largest size, so an axial tensor has a + 2b along its axis and a − b across it. At g = 2, 28.0 MHz splits a line by 1 mT. Vzz is the electric field gradient's principal value of largest size, and η is |Vxx − Vyy|/|Vzz|. In the methods other than HSE06, b and Vzz are from the principal values whose axes lie nearest to HSE06's. An atom's spin is the net spin, in electrons, of all the space that is nearer to it than to any other atom, so a vacancy's is shared among its neighbours. The parts by angular momentum are those within its PAW sphere, which misses much of a diffuse orbital and can take in some of a neighbour's. Places are in Å from the defect's middle. They and the axes are in the Cartesian frame of the primitive cell below. A small v is a vacancy.", "notes": ["The quadrupole coupling of Al may be somewhat too small, through its PAW file."], "structure_in_HSE06": {"in_words": "One C lies 0.63 Å from a 4-fold site of N, with 1 C at 1.34 Å and 4 Al at 2.05 to 2.39 Å. One C lies between the sites, with 1 C at 1.34 Å and 4 Al at 1.93 to 2.30 Å. A 4-fold site of N is empty, 2.44 Å from the C and 1.12 Å from the C. Those two atoms are 1.34 Å apart. Of the host's other atoms, these have drawn together: Al–N from 3.08 to 2.19 Å and Al–N from 3.08 to 2.20 Å.", "atoms_as_element_x_y_z_spin": ["C 0.01 0.77 0.99 0.33", "C 0.00 -0.13 0.00 0.29", "Al 0.00 1.43 -1.14 0.10", "Al 0.00 -0.92 2.16 0.07", "Al -1.67 -1.59 -0.26 0.02", "Al 1.67 -1.59 -0.26 0.02", "Al 1.64 2.09 2.07 0.01", "Al -1.66 2.10 2.08 0.01", "Al 0.00 -0.64 -3.57 0.00"]}, "spin_on_all_atoms_by_element": {"HSE06": {"Al": 0.25, "C": 0.62, "N": 0.12}, "DD-PBE0": {"Al": 0.25, "C": 0.62, "N": 0.13}, "r²SCAN": {"Al": 0.25, "C": 0.62, "N": 0.14}, "PBEsol": {"Al": 0.27, "C": 0.58, "N": 0.15}, "PBEsol on the mesh": {"Al": 0.27, "C": 0.58, "N": 0.15}}, "isotopes": {"¹³C": {"I": "1/2", "γ/2π_MHz/T": 10.708, "natural_abundance_percent": 1.07, "tests_on_radicals": {"with s-like spin": {"all_electron_a_in_HSE06_MHz": 288, "VASP's_error_percent": {"HSE06": 1, "r²SCAN": 9, "PBEsol": 5}}, "with pure p spin": {"all_electron_a_in_HSE06_MHz": 83.2, "VASP's_error_percent": {"HSE06": 5, "r²SCAN": 40, "PBEsol": 19}}, "VASP's_error_in_b_in_HSE06_percent": 3}}, "²⁷Al": {"I": "5/2", "γ/2π_MHz/T": 11.103, "Q_barn": 0.1466, "natural_abundance_percent": 100.0, "tests_on_radicals": {"with s-like spin": {"all_electron_a_in_HSE06_MHz": 640, "VASP's_error_percent": {"HSE06": -1, "r²SCAN": -5, "PBEsol": 0}}, "with pure p spin": {"all_electron_a_in_HSE06_MHz": -118, "VASP's_error_percent": {"HSE06": 4, "r²SCAN": 11, "PBEsol": -4}}, "VASP's_error_in_b_in_HSE06_percent": 0}}, "¹⁴N": {"I": "1", "γ/2π_MHz/T": 3.078, "Q_barn": 0.02044, "natural_abundance_percent": 99.632, "tests_on_radicals": {"with s-like spin": {"all_electron_a_in_HSE06_MHz": 127, "VASP's_error_percent": {"HSE06": 2, "r²SCAN": 13, "PBEsol": 5}}, "with pure p spin": {"all_electron_a_in_HSE06_MHz": 26.2, "VASP's_error_percent": {"HSE06": 6, "r²SCAN": 67, "PBEsol": 22}}, "VASP's_error_in_b_in_HSE06_percent": 3}}}, "about_the_shells": "No symmetry was imposed on the runs. The approximate point group has those of the crystal's operations that keep the nearby atoms within 0.07 Å (0.2 Å in a flexible network, if its bonds match), and the main spins and their couplings within 15%, in HSE06 or on a mesh if one was run. Spins and tensors are averaged over it, since the supercell and its k-point often have less symmetry than the defect. Where they split like nuclei by more than that, the group found is too low. A shell is the nuclei of one element that lie about as far from the defect's middle and whose principal values match within about 5% of the largest, by symmetry or by chance. Its values are their mean, and its place, neighbours and axis are those of one of them. Only the defect's own atoms, those with the most spin and the most strongly coupled are given, and none that lies nearly as close to the defect's image in the next cell. The values are for one frozen structure, whose spin can be gathered on fewer atoms than ESR finds. A real centre that hops or tunnels between like distortions shows their average, and one on another of the host's sites may differ.", "approximate_point_group": "Cs", "shells": [{"nucleus": "¹³C", "count": 1, "role": "the defect's own and the one with the most spin in HSE06", "place_Å": "0.01 0.77 0.99", "neighbours": "1 C at 1.34 Å and 2 Al at 2.05 to 2.24 Å", "spin_on_each_atom": {"HSE06": 0.334, "DD-PBE0": 0.334, "r²SCAN": 0.331, "PBEsol": 0.306, "PBEsol on the mesh": 0.305}, "spin_in_its_sphere_in_HSE06": {"s": 0.009, "p": 0.158}, "isotropic_a_MHz": {"HSE06": 24.1, "DD-PBE0": 23.3, "r²SCAN": 39.9, "PBEsol": 16.9, "PBEsol on the mesh": 16.8}, "core's_part_of_a_in_HSE06_MHz": -34.9, "axial_b_MHz": {"HSE06": 31.0, "DD-PBE0": 30.9, "r²SCAN": 31.3, "PBEsol": 27.6, "PBEsol on the mesh": 27.5}, "principal_values_in_HSE06_MHz": [86.0, -7.35, -6.33], "axis_of_b_in_HSE06": "0.00 0.73 -0.69"}, {"nucleus": "¹³C", "count": 1, "role": "the defect's own", "place_Å": "0.00 -0.13 0.00", "from_the_nearest_atom_with_the_most_spin_Å": 1.34, "neighbours": "1 C at 1.34 Å and 4 Al at 1.93 to 2.30 Å", "spin_on_each_atom": {"HSE06": 0.287, "DD-PBE0": 0.287, "r²SCAN": 0.285, "PBEsol": 0.274, "PBEsol on the mesh": 0.273}, "spin_in_its_sphere_in_HSE06": {"s": 0.005, "p": 0.138}, "isotropic_a_MHz": {"HSE06": 6.3, "DD-PBE0": 5.59, "r²SCAN": 19.8}, "core's_part_of_a_in_HSE06_MHz": -30.7, "axial_b_MHz": {"HSE06": 28.8, "DD-PBE0": 28.7, "r²SCAN": 29.0, "PBEsol": 26.3, "PBEsol on the mesh": 26.3}, "principal_values_in_HSE06_MHz": [63.9, -24.1, -20.9], "axis_of_b_in_HSE06": "0.00 0.72 -0.69"}, {"nucleus": "²⁷Al", "count": 1, "place_Å": "0.00 1.43 -1.14", "from_the_nearest_atom_with_the_most_spin_Å": 2.24, "neighbours": "3 N at 1.81 to 2.19 Å, 2 C at 1.93 to 2.24 Å and 2 Al at 2.61 Å", "spin_on_each_atom": {"HSE06": 0.104, "DD-PBE0": 0.104, "r²SCAN": 0.103, "PBEsol": 0.104, "PBEsol on the mesh": 0.104}, "spin_in_its_sphere_in_HSE06": {"s": 0.016, "p": 0.034, "d": 0.014}, "isotropic_a_MHz": {"HSE06": 146, "DD-PBE0": 147, "r²SCAN": 151, "PBEsol": 151, "PBEsol on the mesh": 152}, "axial_b_MHz": {"HSE06": 15.0, "DD-PBE0": 15.0, "r²SCAN": 14.9, "PBEsol": 14.2, "PBEsol on the mesh": 14.2}, "principal_values_in_HSE06_MHz": [176, 131, 130], "axis_of_b_in_HSE06": "0.00 1.00 0.05", "quadrupole_coupling_eQVzz/h_MHz": {"HSE06": -20.0, "DD-PBE0": -20.0, "r²SCAN": -19.1, "PBEsol": -19.1, "PBEsol on the mesh": -18.9}, "η_in_HSE06": 0.98}, {"nucleus": "²⁷Al", "count": 1, "place_Å": "0.00 -0.92 2.16", "from_the_nearest_atom_with_the_most_spin_Å": 2.05, "neighbours": "3 N at 1.85 to 1.86 Å and 2 C at 2.05 to 2.30 Å", "spin_on_each_atom": {"HSE06": 0.068, "DD-PBE0": 0.068, "r²SCAN": 0.067, "PBEsol": 0.068, "PBEsol on the mesh": 0.068}, "spin_in_its_sphere_in_HSE06": {"s": 0.011, "p": 0.019, "d": 0.011}, "isotropic_a_MHz": {"HSE06": 94.8, "DD-PBE0": 95.5, "r²SCAN": 98.3, "PBEsol": 99.2, "PBEsol on the mesh": 101}, "axial_b_MHz": {"HSE06": 9.09, "DD-PBE0": 9.1, "r²SCAN": 9.01, "PBEsol": 8.61, "PBEsol on the mesh": 8.58}, "principal_values_in_HSE06_MHz": [113, 86.1, 85.2], "axis_of_b_in_HSE06": "0.00 0.96 -0.28", "quadrupole_coupling_eQVzz/h_MHz": {"HSE06": 12.9, "DD-PBE0": 12.9, "r²SCAN": 12.1, "PBEsol": 12.2, "PBEsol on the mesh": 12.1}, "η_in_HSE06": 0.19}, {"nucleus": "²⁷Al", "count": 2, "place_Å": "-1.67 -1.59 -0.26", "from_the_nearest_atom_with_the_most_spin_Å": 3.15, "neighbours": "3 N at 1.85 Å and 1 C at 2.24 Å", "spin_on_each_atom": {"HSE06": 0.021, "DD-PBE0": 0.021, "r²SCAN": 0.02, "PBEsol": 0.022, "PBEsol on the mesh": 0.022}, "spin_in_its_sphere_in_HSE06": {"s": 0.001, "p": 0.005, "d": 0.003}, "isotropic_a_MHz": {"HSE06": 6.87, "DD-PBE0": 7.02, "r²SCAN": 8.22, "PBEsol": 10.2, "PBEsol on the mesh": 10.7}, "axial_b_MHz": {"HSE06": 2.77, "DD-PBE0": 2.78, "r²SCAN": 2.69, "PBEsol": 2.81, "PBEsol on the mesh": 2.83}, "principal_values_in_HSE06_MHz": [12.4, 4.25, 3.96], "axis_of_b_in_HSE06": "0.88 0.46 -0.05", "quadrupole_coupling_eQVzz/h_MHz": {"HSE06": 20.2, "DD-PBE0": 20.2, "r²SCAN": 19.1, "PBEsol": 19.1, "PBEsol on the mesh": 19.2}, "η_in_HSE06": 0.05}, {"nucleus": "¹⁴N", "count": 1, "place_Å": "0.00 -0.67 4.00", "from_the_nearest_atom_with_the_most_spin_Å": 3.33, "neighbours": "4 Al at 1.85 to 1.90 Å", "spin_on_each_atom": {"HSE06": 0.024, "DD-PBE0": 0.024, "r²SCAN": 0.026, "PBEsol": 0.027, "PBEsol on the mesh": 0.027}, "spin_in_its_sphere_in_HSE06": {"s": 0.002, "p": 0.016}, "isotropic_a_MHz": {"HSE06": 4.56, "DD-PBE0": 4.54, "r²SCAN": 5.35, "PBEsol": 4.28, "PBEsol on the mesh": 4.38}, "core's_part_of_a_in_HSE06_MHz": -1.18, "axial_b_MHz": {"HSE06": 1.32, "DD-PBE0": 1.32, "r²SCAN": 1.43, "PBEsol": 1.4, "PBEsol on the mesh": 1.41}, "principal_values_in_HSE06_MHz": [7.2, 3.27, 3.21], "axis_of_b_in_HSE06": "0.00 -0.51 0.86", "quadrupole_coupling_eQVzz/h_MHz": {"HSE06": -0.2, "DD-PBE0": -0.19, "r²SCAN": -0.2, "PBEsol": -0.2, "PBEsol on the mesh": -0.16}, "η_in_HSE06": 0.48}, {"nucleus": "²⁷Al", "count": 2, "place_Å": "-1.58 3.91 -0.44", "from_the_nearest_atom_with_the_most_spin_Å": 3.8, "neighbours": "4 N at 1.87 to 1.91 Å", "spin_on_each_atom": {"HSE06": 0.002, "DD-PBE0": 0.002, "r²SCAN": 0.002, "PBEsol": 0.002, "PBEsol on the mesh": 0.002}, "spin_in_its_sphere_in_HSE06": {"p": 0.001}, "isotropic_a_MHz": {"HSE06": 4.69, "DD-PBE0": 4.76, "r²SCAN": 5.22, "PBEsol": 5.55, "PBEsol on the mesh": 5.17}, "axial_b_MHz": {"HSE06": 0.41, "DD-PBE0": 0.41, "r²SCAN": 0.43, "PBEsol": 0.46, "PBEsol on the mesh": 0.49}, "principal_values_in_HSE06_MHz": [5.52, 4.42, 4.13], "axis_of_b_in_HSE06": "-0.09 0.99 0.07", "quadrupole_coupling_eQVzz/h_MHz": {"HSE06": -3.1, "DD-PBE0": -3.1, "r²SCAN": -3.0, "PBEsol": -3.0, "PBEsol on the mesh": -2.87}, "η_in_HSE06": 0.59}, {"nucleus": "¹⁴N", "count": 1, "place_Å": "0.00 1.21 -3.33", "from_the_nearest_atom_with_the_most_spin_Å": 4.34, "neighbours": "5 Al at 1.87 to 2.19 Å", "spin_on_each_atom": {"HSE06": 0.016, "DD-PBE0": 0.016, "r²SCAN": 0.018, "PBEsol": 0.018, "PBEsol on the mesh": 0.018}, "spin_in_its_sphere_in_HSE06": {"s": 0.001, "p": 0.01}, "isotropic_a_MHz": {"HSE06": 3.41, "DD-PBE0": 3.4, "r²SCAN": 4.33, "PBEsol": 3.65, "PBEsol on the mesh": 3.94}, "core's_part_of_a_in_HSE06_MHz": -0.72, "axial_b_MHz": {"HSE06": 0.84, "DD-PBE0": 0.84, "r²SCAN": 0.93, "PBEsol": 0.87, "PBEsol on the mesh": 0.86}, "principal_values_in_HSE06_MHz": [5.09, 2.6, 2.54], "axis_of_b_in_HSE06": "0.00 -0.57 0.82", "quadrupole_coupling_eQVzz/h_MHz": {"HSE06": 1.09, "DD-PBE0": 1.09, "r²SCAN": 1.13, "PBEsol": 1.05, "PBEsol on the mesh": 1.03}, "η_in_HSE06": 0.43}], "agreement_between_methods": {"about": "Each is against HSE06. The overlap is 1 − Σ|s − s′|/Σ(|s| + |s′|) over all atoms, and is 1 where their spins are the same. The counts and the mean are over the shells above that have a principal value of 5 MHz or more in HSE06, and the mean is of the changes' sizes, in the principal value whose axis lies nearest to that of HSE06's largest. DD-PBE0 has nearly HSE06's share of exact exchange in this host, so their agreement is little test.", "DD-PBE0": {"overlap_of_the_atoms'_spins": 1.0, "shells_with_the_same_sign_of_a": "8 of 8", "same_strongest_shell": true, "mean_change_in_the_largest_principal_value_percent": 1}, "r²SCAN": {"overlap_of_the_atoms'_spins": 0.99, "shells_with_the_same_sign_of_a": "8 of 8", "same_strongest_shell": true, "mean_change_in_the_largest_principal_value_percent": 13}, "PBEsol": {"overlap_of_the_atoms'_spins": 0.96, "shells_with_the_same_sign_of_a": "8 of 8", "same_strongest_shell": true, "mean_change_in_the_largest_principal_value_percent": 11}}, "host_crystal": {"space_group": "P6_3mc", "primitive_cell_Å": ["3.1071 0.0000 0.0000", "-1.5536 2.6908 0.0000", "0.0000 0.0000 4.9789"], "supercell_matrix": [[-4, 0, 0], [1, -2, 2], [2, 5, 0]], "nearest_image_Å": 12.4}, "run_times": ["a rough start in PBEsol or PBEsol+U, an HSE06 relaxation, and the couplings in HSE06 and then in the three other methods, and in PBEsol on a mesh, in VASP (160 atoms): 3,192 s on 16 vCPUs (AMD EPYC)."]}